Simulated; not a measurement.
{"formula": "Na3Sn2ClF6", "space_group": "R-3c", "property": "relaxed structure and ground state", "method": {"name": "PBE", "program": "dft", "in_general": "The crystal is relaxed with density functional theory in a plane-wave PAW code, using PBE, a GGA functional, with spin. DFT starts from a learned potential's guess (PET-MAD or PET-OMat) where that lies near the starting structure, and from the starting structure too where the guess goes far. A few collinear magnetic orders are tried wherever a moment survives, and the relaxation keeps the starting symmetry unless such an order lowers it. All this is at 0 K, for perfectly ordered crystals, without zero-point energy, spin–orbit coupling, a Hubbard U or long-range dispersion forces."}, "structure": {"cell": {"a": 5.847, "c": 44.775}, "sites": [["Na", "6b", 0, 0, 0], ["Na", "12c", 0, 0, 0.1851], ["Sn", "12c", 0, 0, 0.1096], ["Cl", "6a", 0, 0, 0.25], ["F", "36f", 0.0425, 0.4148, 0.3071]], "relaxed_in": "PBE", "starting_structure": "a calculated one from the Materials Cloud three-dimensional crystals database, as copied in the data set Massive Atomic Diversity", "before_relaxation": {"space_group": "R-3c", "cell": {"a": 5.726, "c": 43.025}, "sites": [["Na", "6b", 0, 0, 0], ["Na", "12c", 0, 0, 0.1845], ["Sn", "12c", 0, 0, 0.1072], ["Cl", "6a", 0, 0, 0.25], ["F", "36f", 0.0418, 0.4178, 0.3062]]}}, "values": {"volume_Å3_per_atom": 18.41, "density_g_per_cm3": 3.43, "formation_energy_eV_per_atom": -2.377, "band_gap_eV": 3.38, "least_direct_gap_eV": 3.58, "magnetic_order": "none"}, "notes_on_the_results": {"notes": ["Relaxed Na₃Sn₂ClF₆: space group R-3c, 24 atoms in the primitive cell, 18.41 Å³ per atom, 3.43 g/cm³", "Neighbours: Na1 has 6 F at 2.32 Å [NaF₆ octahedron, angles 83 to 97°]. Na2 has 6 F (3 at 2.34 and 3 at 2.56 Å) and 1 Cl at 2.91 Å. Sn has 3 F at 2.11 Å [SnF₃ trigonal pyramid]. Cl has 2 Na at 2.91 Å (180° apart). F has 1 Sn at 2.11 Å and 3 Na (1 at 2.32, 1 at 2.34 and 1 at 2.56 Å). The shortest Na–Sn distance is 3.38 Å and Na–Na 3.47 Å.", "Formation energy: −2.377 eV per atom, from bcc Na (space group Im-3m), grey Sn (space group Fd-3m), Cl₂ molecules and F₂ molecules.", "Magnetism: no moments survive from a start with parallel spins.", "Band gap (PBE): 3.38 eV, indirect, from the zone-boundary point k = (0, 0.5, 1) to a point near k = (0.33, 0.33, 0). The least direct gap is 3.58 eV, at a point near k = (0.23, 0.38, 1). Here k is in the reciprocal axes of the conventional cell."]}, "run_times": {"this_calculation": ["The learned potential PET-MAD, first guess at the structure, which DFT may not use (24 atoms): 10 s on 4 vCPUs (Intel Xeon).", "PBE single point, 2 runs (24 atoms): 10 s (100 k-points) and 12 s (32 k-points, spin-polarised) on 4 vCPUs (AMD EPYC).", "PBE relaxation (24 atoms, 32 k-points, 8 steps): 18 s on 4 vCPUs (AMD EPYC).", "PBE single point with band energies, 2 runs (24 atoms, 25 k-points): 8 s (bands at 36 k-points) and 14 s (bands at 35 k-points) on 16 vCPUs (Intel Xeon).", "PBE single point with band energies (24 atoms, 25 k-points, bands at 30 k-points): 12 s on 4 vCPUs (AMD EPYC).", "Together these used 10 vCPU-minutes."]}}